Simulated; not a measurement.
{"series": "CCNH* → CCN* + H*, on the clean faces of conductors", "what_changes": "the face", "about": "These values are gathered from the members' own records, and the series may have further members that aren't given here. A pair of members is compared in the methods that have both. The methods disagree on it if two put it in opposite orders, each by more than any stated margin, and it's otherwise too close to tell if one is within that margin. Signs are counted likewise. A percentage is null where the mean size is within the margin. Agreement between methods doesn't show that they're right.", "quantities": [{"quantity": "the reaction's energy, in eV", "methods_and_checks": ["Plane-wave PAW DFT. rev-vdW-DF2 made the structures and vibrations, from starts that learned potentials proposed, and r²SCAN+rVV10, optB88-vdW and RPBE are single points on those structures. optB88-vdW is close kin to rev-vdW-DF2, so their agreement shows little, and RPBE has no dispersion, so it binds large fragments too weakly. A star marks what is adsorbed. Each fragment is alone in its cell on a clean face, where a film that grows is crowded and rough. Energies are electronic, with no zero-point energy unless they say so. Against 9 binding energies of H, O and small molecules on Ru, Rh and Ir, derived from measurements, the mean absolute error was 0.33 eV (29% of the mean size) in rev-vdW-DF2, 0.49 (43%) in r²SCAN+rVV10, 0.33 (29%) in optB88-vdW and 0.29 (25%) in RPBE. In rev-vdW-DF2, all of them were too strong. RPBE's error is mostly that of NH₃ and two alkanes, which it binds too weakly or not at all. In rev-vdW-DF2, 7 differences between them of over 0.2 eV (0.61 on average) were 25% off, and 100% had the right sign. So rev-vdW-DF2 missed our pass mark (0.2 eV and 25%, with differences under 50% off and 85% right in sign). Trends between faces are barely tested. No measured case had a halogen, a precursor or a large ligand, or was on Mo or a compound."], "members": [{"member": "NiSi(111)", "rev-vdW-DF2": -0.13, "r²SCAN+rVV10": -0.18, "optB88-vdW": -0.19, "RPBE": -0.14}, {"member": "Pt(111)", "rev-vdW-DF2": 0.0, "r²SCAN+rVV10": -0.02, "optB88-vdW": -0.03, "RPBE": -0.1}], "agreement": {"margin": 0.05, "all methods but RPBE": {"on_each_member's_sign": {"agree": 1, "disagree": 0, "too_close_to_tell": 1}, "on_each_pair's_order": {"agree": 1, "disagree": 0}}, "all methods": {"on_each_member's_sign": {"agree": 1, "disagree": 0, "too_close_to_tell": 1}, "on_each_pair's_order": {"agree": 0, "disagree": 0, "too_close_to_tell": 1}}, "r²SCAN+rVV10 against rev-vdW-DF2": {"on_each_member's_sign": {"agree": 1, "disagree": 0, "too_close_to_tell": 1}, "on_each_pair's_order": {"agree": 1, "disagree": 0}, "mean_difference": -0.035, "mean_absolute_difference_as_percent_of_the_mean_size": 53.8, "mean_absolute_difference_in_changes_between_members_as_percent_of_their_mean_size": 23.1}, "optB88-vdW against rev-vdW-DF2": {"on_each_member's_sign": {"agree": 1, "disagree": 0, "too_close_to_tell": 1}, "on_each_pair's_order": {"agree": 1, "disagree": 0}, "mean_difference": -0.045, "mean_absolute_difference_as_percent_of_the_mean_size": 69.2, "mean_absolute_difference_in_changes_between_members_as_percent_of_their_mean_size": 23.1}, "RPBE against rev-vdW-DF2": {"on_each_member's_sign": {"agree": 1, "disagree": 0, "too_close_to_tell": 1}, "on_each_pair's_order": {"agree": 0, "disagree": 0, "too_close_to_tell": 1}, "mean_difference": -0.055, "mean_absolute_difference_as_percent_of_the_mean_size": 84.6, "mean_absolute_difference_in_changes_between_members_as_percent_of_their_mean_size": 69.2}}}, {"quantity": "the barrier, as the rise from the reactants to the highest of them, the top and the products, in eV", "methods_and_checks": ["Plane-wave PAW DFT. rev-vdW-DF2 made the structures and vibrations, from starts that learned potentials proposed, and r²SCAN+rVV10, optB88-vdW and RPBE are single points on those structures. optB88-vdW is close kin to rev-vdW-DF2, so their agreement shows little, and RPBE has no dispersion, so it binds large fragments too weakly. A star marks what is adsorbed. Each fragment is alone in its cell on a clean face, where a film that grows is crowded and rough. Energies are electronic, with no zero-point energy unless they say so. Against 15 barriers of small molecules on Ru, Rh, Ir and NiAl, derived from measurements (three are those of functionals that match molecular beams, one of them RPBE), the mean absolute error was 0.41 eV (46% of the mean size) in rev-vdW-DF2, 0.50 (55%) in r²SCAN+rVV10, 0.35 (39%) in optB88-vdW and 0.16 (18%) in RPBE. On average rev-vdW-DF2 put the 7 from the gas 0.56 eV (77%) too low, the 5 splittings on the surface 0.29 eV (31%) too low and the 3 recombinations 0.28 eV (22%) too high. In rev-vdW-DF2, 29 differences between them of over 0.2 eV (0.87 on average) were 58% off, and 86% had the right sign. So rev-vdW-DF2 missed our pass mark (0.2 eV and 25%, with differences under 50% off and 85% right in sign). RPBE met it. Trends between faces are barely tested. No measured case had a halogen, a precursor or a large ligand, or was on Mo or a silicide."], "members": [{"member": "NiSi(111)", "rev-vdW-DF2": 1.37, "r²SCAN+rVV10": 1.47, "optB88-vdW": 1.38, "RPBE": 1.41}, {"member": "Pt(111)", "rev-vdW-DF2": 1.05, "r²SCAN+rVV10": 1.13, "optB88-vdW": 1.02, "RPBE": 1.15}], "agreement": {"margin": 0.05, "all methods but RPBE": {"on_each_member's_sign": {"agree": 2, "disagree": 0}, "on_each_pair's_order": {"agree": 1, "disagree": 0}}, "all methods": {"on_each_member's_sign": {"agree": 2, "disagree": 0}, "on_each_pair's_order": {"agree": 1, "disagree": 0}}, "r²SCAN+rVV10 against rev-vdW-DF2": {"on_each_member's_sign": {"agree": 2, "disagree": 0}, "on_each_pair's_order": {"agree": 1, "disagree": 0}, "mean_difference": 0.09, "mean_absolute_difference_as_percent_of_the_mean_size": 7.4, "mean_absolute_difference_in_changes_between_members_as_percent_of_their_mean_size": 6.3}, "optB88-vdW against rev-vdW-DF2": {"on_each_member's_sign": {"agree": 2, "disagree": 0}, "on_each_pair's_order": {"agree": 1, "disagree": 0}, "mean_difference": -0.01, "mean_absolute_difference_as_percent_of_the_mean_size": 1.7, "mean_absolute_difference_in_changes_between_members_as_percent_of_their_mean_size": 12.5}, "RPBE against rev-vdW-DF2": {"on_each_member's_sign": {"agree": 2, "disagree": 0}, "on_each_pair's_order": {"agree": 1, "disagree": 0}, "mean_difference": 0.07, "mean_absolute_difference_as_percent_of_the_mean_size": 5.8, "mean_absolute_difference_in_changes_between_members_as_percent_of_their_mean_size": 18.8}}}]}